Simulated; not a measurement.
{"material": "amorphous Zr₀.₈Y₀.₂O₁.₉ on Si", "family": "amorphous insulators on silicon, germanium and other cubic channels", "design": {"channel": "Si", "host": "Zr", "guest": "Y", "share": 0.2, "nitrogen": 0}, "what": "one periodic stack of amorphous Zr₀.₈Y₀.₂O₁.₉ and Si(001), with two interfaces", "formula": "Y8Zr32O92Si88", "method": "A stack is periodic, with two abrupt interfaces on Si(001), and has no native oxide, interlayer, hydrogen or fixed charge. The insulator has just enough extra anions to take the electrons of the faces' cut bonds. The insulator was melted and quenched between the faces by the learned potential PET-MAD, with every mass set to 25 u, under restraints that keep the channel whole, its back bonds free of anions, the anions apart and the film unpolarised. Then r²SCAN relaxed it for up to about eight steps at one k-point, with the channel's inner planes held, and lined up the two sides by the potentials at their atoms. The insulator's edges are medians over 6 cells of the glass alone, which PET-MAD quenched and r²SCAN relaxed. They are from PBE0 with 1/ε∞ of exact exchange, in one snapshot of PET-MAD's zero-point and 300 K vibrations. The channel's edges are HSE06's at r²SCAN's lattice, with the valence edge raised as spin–orbit coupling raises r²SCAN's. The code is our DFT code, but for the channel's lattice and spin–orbit shift and the glass's ε∞, which are VASP's.", "check_against_measurements": {"summary": "This method failed its check, against internal photoemission from one group on 12 channels and photoemission from seven groups on silicon. Between channels, a change in the insulator's conduction edge over the channel's valence edge was 0.68 eV off (root mean square), where 0.5 was allowed and predicting no change gives 0.70. A change of insulator was 0.69 eV off for electrons, against 0.64, and 0.87 for holes, against 0.92. Without silica, both were about twice as far off as predicting no change. Against internal photoemission, the conduction edges of insulators other than silica lay 0.5 eV too low on silicon, on average, and 0.5 eV too high on germanium. Barriers for holes were 0.7 eV too high on average, and Al₂O₃'s and HfO₂'s on silicon 0.9 to 2.3 eV too high. Nine of the alloy channels weren't compared, SiGe among them. The channel's gap, which the barrier for electrons subtracts, is unchecked, as are the density, the permittivity and the bonds.", "properties": {}}, "caveats": ["The potential feels no long-range field, and it sets where the ions near the interface end up, and so the interface's dipole. Melting eight pairs again in r²SCAN moved their mean barriers by up to 0.7 eV, and the standard errors leave that out.", "A stack has a gap if r²SCAN gives it over 0.3 eV at its one k-point. The others are averaged in, and the mean is unsound if they are the majority.", "By our own rule, a cell is partly crystallised if its cations' strongest Bragg peak is over half a perfect crystal's. Glassy ones have 0.15 to 0.4 of it, and some lie between.", "The hybrid's gaps of these glasses can miss those of real films by about 2 eV either way. Silica's is 9.9 eV against a measured 8.9 (Afanas'ev and Stesmans, 2000)."], "why_null": "On silicon, melts by this potential put the conduction edges of Al₂O₃, AlN and ZrO₂ 0.9 to 1.7 eV below those from internal photoemission, so such melts' barriers are left null where the cations are mostly Al or mostly Zr.", "against_photoemission": "This very pair wasn't compared. In the check's ZrO₂ on Si, the insulator's conduction edge over the channel's valence edge is 0.57 eV below the median of 3 series of measurements (whose values span 1.0 eV), and the barrier for holes is 0.30 eV above the median of 3 series of measurements (whose values span 0.6 eV). This design may miss by another amount.", "this_stack": {"electron_barrier_ev": null, "hole_barrier_ev": null, "r2scan_gap_at_one_k_point_ev": 1.242}, "mean_of_all_stacks": {"electron_barrier_ev": null, "hole_barrier_ev": null, "percent_with_a_gap": 100.0}, "partly_crystallised": false, "strongest_bragg_peak_of_the_cations": 0.31, "mean_atom_of_the_channel_faces": {"bonds_to_insulator_anions": 2.0, "bonds_to_insulator_cations": 0.0, "bonds_along_the_face": 0.0, "share_with_under_four_bonds": 0.0}, "largest_force_left_ev_angstrom": 0.056, "quench_ps": 13.8, "structure_from_learned_potential": {"lattice_angstrom": [[10.88, 0.0, 0.0], [0.0, 10.88, 0.0], [0.0, 0.0, 30.82]], "sites_fractional": [["Si", 0.0236, 0.0259, 0.4376], ["Si", 0.2251, 0.2364, 0.4404], ["Si", 0.0132, 0.5208, 0.4397], ["Si", 0.2294, 0.718, 0.4415], ["Si", 0.529, 0.0247, 0.4413], ["Si", 0.7466, 0.2217, 0.4477], ["Si", 0.5241, 0.5156, 0.4516], ["Si", 0.7342, 0.726, 0.4415], ["Si", 0.1213, 0.3774, 0.3962], ["Si", 0.3796, 0.131, 0.3996], ["Si", 0.1301, 0.872, 0.3985], ["Si", 0.3812, 0.6156, 0.4009], ["Si", 0.6332, 0.374, 0.405], ["Si", 0.8764, 0.1265, 0.3958], ["Si", 0.6278, 0.8743, 0.3986], ["Si", 0.8746, 0.6262, 0.3955], ["Si", 0.9987, 0.2525, 0.3521], ["Si", 0.255, 0.001, 0.3546], ["Si", 0.0006, 0.754, 0.3531], ["Si", 0.2536, 0.499, 0.3537], ["Si", 0.5045, 0.2568, 0.3558], ["Si", 0.7515, 0.9979, 0.3532], ["Si", 0.4986, 0.7487, 0.355], ["Si", 0.7484, 0.496, 0.3546], ["Si", 0.125, 0.125, 0.3089], ["Si", 0.375, 0.375, 0.3089], ["Si", 0.125, 0.625, 0.3089], ["Si", 0.375, 0.875, 0.3089], ["Si", 0.625, 0.125, 0.3089], ["Si", 0.875, 0.375, 0.3089], ["Si", 0.625, 0.625, 0.3089], ["Si", 0.875, 0.875, 0.3089], ["Si", 0.0, 0.0, 0.2648], ["Si", 0.25, 0.25, 0.2648], ["Si", 0.0, 0.5, 0.2648], ["Si", 0.25, 0.75, 0.2648], ["Si", 0.5, 0.0, 0.2648], ["Si", 0.75, 0.25, 0.2648], ["Si", 0.5, 0.5, 0.2648], ["Si", 0.75, 0.75, 0.2648], ["Si", 0.125, 0.375, 0.2206], ["Si", 0.375, 0.125, 0.2206], ["Si", 0.125, 0.875, 0.2206], ["Si", 0.375, 0.625, 0.2206], ["Si", 0.625, 0.375, 0.2206], ["Si", 0.875, 0.125, 0.2206], ["Si", 0.625, 0.875, 0.2206], ["Si", 0.875, 0.625, 0.2206], ["Si", 0.0, 0.25, 0.1765], ["Si", 0.25, 0.0, 0.1765], ["Si", 0.0, 0.75, 0.1765], ["Si", 0.25, 0.5, 0.1765], ["Si", 0.5, 0.25, 0.1765], ["Si", 0.75, 0.0, 0.1765], ["Si", 0.5, 0.75, 0.1765], ["Si", 0.75, 0.5, 0.1765], ["Si", 0.125, 0.125, 0.1324], ["Si", 0.375, 0.375, 0.1324], ["Si", 0.125, 0.625, 0.1324], ["Si", 0.375, 0.875, 0.1324], ["Si", 0.625, 0.125, 0.1324], ["Si", 0.875, 0.375, 0.1324], ["Si", 0.625, 0.625, 0.1324], ["Si", 0.875, 0.875, 0.1324], ["Si", 0.9984, 0.9987, 0.0884], ["Si", 0.2509, 0.2522, 0.0892], ["Si", 0.0027, 0.4981, 0.0871], ["Si", 0.2515, 0.7482, 0.0856], ["Si", 0.5013, 0.9999, 0.0858], ["Si", 0.7503, 0.248, 0.0865], ["Si", 0.4952, 0.5054, 0.088], ["Si", 0.7461, 0.753, 0.0885], ["Si", 0.1305, 0.3725, 0.0422], ["Si", 0.3746, 0.1316, 0.0445], ["Si", 0.1194, 0.8713, 0.0438], ["Si", 0.3812, 0.6303, 0.0378], ["Si", 0.6178, 0.3767, 0.0462], ["Si", 0.8774, 0.121, 0.0415], ["Si", 0.6264, 0.8741, 0.0396], ["Si", 0.8716, 0.6254, 0.047], ["Si", 0.03, 0.2209, 0.9996], ["Si", 0.2331, 0.0163, 0.0046], ["Si", 0.9737, 0.7605, 0.0002], ["Si", 0.2748, 0.4786, 0.9975], ["Si", 0.4832, 0.2723, 0.9988], ["Si", 0.7754, 0.9742, 0.9959], ["Si", 0.5356, 0.7286, 0.99], ["Si", 0.7305, 0.5156, 0.0051], ["O", 0.435, 0.1342, 0.6391], ["O", 0.7828, 0.0806, 0.7646], ["O", 0.4334, 0.0908, 0.7983], ["Zr", 0.3178, 0.0513, 0.6942], ["O", 0.7952, 0.8105, 0.5744], ["Zr", 0.5907, 0.6835, 0.8774], ["O", 0.1089, 0.6582, 0.7241], ["O", 0.6405, 0.2059, 0.695], ["O", 0.9836, 0.9615, 0.5845], ["O", 0.4568, 0.0548, 0.8934], ["Zr", 0.6234, 0.1165, 0.9076], ["O", 0.0495, 0.7537, 0.6258], ["O", 0.5613, 0.8069, 0.6459], ["O", 0.3642, 0.6328, 0.6683], ["O", 0.8771, 0.8674, 0.9841], ["O", 0.1105, 0.5009, 0.6322], ["O", 0.9583, 0.983, 0.4822], ["Zr", 0.8675, 0.3656, 0.9148], ["O", 0.5566, 0.5536, 0.8023], ["Zr", 0.9216, 0.8665, 0.5285], ["Zr", 0.4881, 0.5695, 0.7457], ["O", 0.409, 0.209, 0.7249], ["Zr", 0.9383, 0.7513, 0.7267], ["Zr", 0.2639, 0.3793, 0.5439], ["O", 0.5133, 0.9901, 0.698], ["O", 0.1325, 0.117, 0.9855], ["O", 0.6974, 0.0469, 0.8488], ["O", 0.8767, 0.5592, 0.5706], ["Y", 0.9779, 0.0668, 0.7375], ["Zr", 0.7092, 0.561, 0.6644], ["O", 0.553, 0.4556, 0.695], ["O", 0.4724, 0.7992, 0.85], ["O", 0.5195, 0.7328, 0.5507], ["O", 0.8003, 0.7668, 0.4879], ["O", 0.6376, 0.6492, 0.715], ["Zr", 0.1075, 0.6268, 0.906], ["O", 0.1278, 0.1263, 0.4516], ["O", 0.7277, 0.2657, 0.8856], ["O", 0.9793, 0.8688, 0.7743], ["O", 0.8997, 0.2945, 0.5978], ["O", 0.9791, 0.2314, 0.7827], ["Zr", 0.7774, 0.9139, 0.8052], ["O", 0.3033, 0.3656, 0.6728], ["O", 0.7675, 0.8398, 0.7403], ["O", 0.2264, 0.2767, 0.8866], ["O", 0.5555, 0.2192, 0.9579], ["O", 0.2554, 0.3028, 0.4863], ["Zr", 0.881, 0.3818, 0.5351], ["Zr", 0.338, 0.1131, 0.5818], ["O", 0.5858, 0.9332, 0.7777], ["O", 0.251, 0.9805, 0.5466], ["Zr", 0.8667, 0.5834, 0.8313], ["O", 0.8159, 0.2514, 0.4934], ["O", 0.922, 0.0131, 0.8328], ["Zr", 0.5878, 0.1241, 0.7572], ["O", 0.0971, 0.4543, 0.5462], ["O", 0.3856, 0.4955, 0.5807], ["O", 0.2942, 0.7634, 0.4857], ["Zr", 0.0436, 0.6052, 0.5817], ["O", 0.1661, 0.1583, 0.7067], ["O", 0.2342, 0.2597, 0.8026], ["Zr", 0.4864, 0.3026, 0.6705], ["Y", 0.1861, 0.6108, 0.7945], ["O", 0.1833, 0.7866, 0.8979], ["Zr", 0.2416, 0.3061, 0.7396], ["O", 0.261, 0.9906, 0.8491], ["O", 0.7895, 0.447, 0.9643], ["O", 0.6359, 0.6179, 0.9846], ["O", 0.0624, 0.7593, 0.5405], ["O", 0.9593, 0.2418, 0.8696], ["O", 0.7496, 0.0306, 0.634], ["Zr", 0.3446, 0.4204, 0.9018], ["O", 0.8179, 0.4038, 0.8144], ["O", 0.6311, 0.6264, 0.4634], ["O", 0.0226, 0.6867, 0.8454], ["Zr", 0.5694, 0.9884, 0.6328], ["Zr", 0.593, 0.8284, 0.7214], ["Y", 0.0863, 0.8843, 0.84], ["Zr", 0.3456, 0.1579, 0.8507], ["O", 0.4464, 0.7495, 0.7525], ["O", 0.4823, 0.9834, 0.576], ["O", 0.8105, 0.4167, 0.6786], ["O", 0.4733, 0.9587, 0.4836], ["O", 0.2989, 0.7608, 0.5852], ["O", 0.0524, 0.4659, 0.7969], ["O", 0.4619, 0.2964, 0.8715], ["Zr", 0.8772, 0.8731, 0.6326], ["O", 0.2882, 0.9462, 0.7413], ["O", 0.636, 0.1215, 0.4571], ["O", 0.6423, 0.2542, 0.7952], ["O", 0.236, 0.7921, 0.8054], ["O", 0.9756, 0.2795, 0.9559], ["O", 0.6137, 0.3121, 0.6172], ["Zr", 0.782, 0.2381, 0.6486], ["O", 0.984, 0.4813, 0.8838], ["O", 0.7478, 0.7497, 0.8377], ["O", 0.928, 0.1984, 0.6835], ["O", 0.2042, 0.2493, 0.5872], ["Y", 0.3589, 0.8809, 0.9073], ["O", 0.3793, 0.3751, 0.9764], ["Zr", 0.3945, 0.8552, 0.5282], ["O", 0.2307, 0.5243, 0.9483], ["Y", 0.9143, 0.4021, 0.748], ["O", 0.2263, 0.512, 0.8611], ["O", 0.4849, 0.5364, 0.8882], ["O", 0.3077, 0.495, 0.7485], ["Y", 0.616, 0.4026, 0.8436], ["O", 0.4754, 0.4673, 0.4986], ["O", 0.4272, 0.2587, 0.5534], ["Zr", 0.8255, 0.1858, 0.8259], ["Zr", 0.155, 0.8805, 0.5951], ["O", 0.0146, 0.6815, 0.958], ["O", 0.7208, 0.0187, 0.9495], ["O", 0.5193, 0.7651, 0.9376], ["Zr", 0.2087, 0.5478, 0.685], ["O", 0.7049, 0.4418, 0.5344], ["O", 0.9384, 0.4704, 0.4811], ["O", 0.2401, 0.0026, 0.6342], ["O", 0.8735, 0.6063, 0.7633], ["Y", 0.7026, 0.6535, 0.5415], ["Zr", 0.3857, 0.8979, 0.7971], ["Zr", 0.4441, 0.6677, 0.6107], ["O", 0.831, 0.7068, 0.6648], ["O", 0.0948, 0.3954, 0.7109], ["Y", 0.0812, 0.2957, 0.6449], ["O", 0.1215, 0.6183, 0.4545], ["Zr", 0.0915, 0.3371, 0.8416], ["Zr", 0.5457, 0.4018, 0.563], ["O", 0.6131, 0.5658, 0.6063], ["O", 0.3103, 0.9461, 0.9686], ["O", 0.9645, 0.9167, 0.6873], ["O", 0.7333, 0.545, 0.8782]]}, "structure_after_r2scan": {"lattice_angstrom": [[10.88, 0.0, 0.0], [0.0, 10.88, 0.0], [0.0, 0.0, 30.82]], "sites_fractional": [["Si", 0.0238, 0.0256, 0.4371], ["Si", 0.2229, 0.236, 0.4396], ["Si", 0.0106, 0.5208, 0.4391], ["Si", 0.2269, 0.7162, 0.4405], ["Si", 0.5287, 0.0239, 0.4407], ["Si", 0.7451, 0.2198, 0.4462], ["Si", 0.5237, 0.5149, 0.4499], ["Si", 0.7321, 0.7262, 0.4399], ["Si", 0.1189, 0.3765, 0.3961], ["Si", 0.3787, 0.1309, 0.3999], ["Si", 0.1293, 0.8717, 0.3987], ["Si", 0.3794, 0.615, 0.4005], ["Si", 0.633, 0.3731, 0.4047], ["Si", 0.8762, 0.1249, 0.3954], ["Si", 0.6264, 0.8748, 0.3979], ["Si", 0.8734, 0.6265, 0.3949], ["Si", 0.9979, 0.2514, 0.3517], ["Si", 0.2544, 0.0008, 0.3546], ["Si", 0.0006, 0.754, 0.3528], ["Si", 0.252, 0.498, 0.3534], ["Si", 0.504, 0.2556, 0.3554], ["Si", 0.7512, 0.9974, 0.3525], ["Si", 0.4977, 0.7477, 0.3545], ["Si", 0.7478, 0.4955, 0.354], ["Si", 0.125, 0.125, 0.3089], ["Si", 0.375, 0.375, 0.3089], ["Si", 0.125, 0.625, 0.3089], ["Si", 0.375, 0.875, 0.3089], ["Si", 0.625, 0.125, 0.3089], ["Si", 0.875, 0.375, 0.3089], ["Si", 0.625, 0.625, 0.3089], ["Si", 0.875, 0.875, 0.3089], ["Si", 0.0, 0.0, 0.2648], ["Si", 0.25, 0.25, 0.2648], ["Si", 0.0, 0.5, 0.2648], ["Si", 0.25, 0.75, 0.2648], ["Si", 0.5, 0.0, 0.2648], ["Si", 0.75, 0.25, 0.2648], ["Si", 0.5, 0.5, 0.2648], ["Si", 0.75, 0.75, 0.2648], ["Si", 0.125, 0.375, 0.2206], ["Si", 0.375, 0.125, 0.2206], ["Si", 0.125, 0.875, 0.2206], ["Si", 0.375, 0.625, 0.2206], ["Si", 0.625, 0.375, 0.2206], ["Si", 0.875, 0.125, 0.2206], ["Si", 0.625, 0.875, 0.2206], ["Si", 0.875, 0.625, 0.2206], ["Si", 0.0, 0.25, 0.1765], ["Si", 0.25, 0.0, 0.1765], ["Si", 0.0, 0.75, 0.1765], ["Si", 0.25, 0.5, 0.1765], ["Si", 0.5, 0.25, 0.1765], ["Si", 0.75, 0.0, 0.1765], ["Si", 0.5, 0.75, 0.1765], ["Si", 0.75, 0.5, 0.1765], ["Si", 0.125, 0.125, 0.1324], ["Si", 0.375, 0.375, 0.1324], ["Si", 0.125, 0.625, 0.1324], ["Si", 0.375, 0.875, 0.1324], ["Si", 0.625, 0.125, 0.1324], ["Si", 0.875, 0.375, 0.1324], ["Si", 0.625, 0.625, 0.1324], ["Si", 0.875, 0.875, 0.1324], ["Si", 0.9966, 0.9994, 0.0886], ["Si", 0.2493, 0.2542, 0.0889], ["Si", 0.0012, 0.4995, 0.0873], ["Si", 0.2496, 0.7497, 0.0861], ["Si", 0.499, 0.0025, 0.0863], ["Si", 0.7486, 0.2496, 0.0868], ["Si", 0.4949, 0.5056, 0.088], ["Si", 0.7451, 0.7538, 0.0889], ["Si", 0.1265, 0.3743, 0.0416], ["Si", 0.3729, 0.1336, 0.0442], ["Si", 0.1175, 0.8724, 0.0441], ["Si", 0.3773, 0.6305, 0.0382], ["Si", 0.6172, 0.3782, 0.0454], ["Si", 0.8736, 0.1215, 0.0422], ["Si", 0.6238, 0.8765, 0.0408], ["Si", 0.8703, 0.6268, 0.047], ["Si", 0.0253, 0.2204, 0.0005], ["Si", 0.2293, 0.0188, 0.0055], ["Si", 0.9706, 0.7638, 0.001], ["Si", 0.2713, 0.4801, 0.9972], ["Si", 0.48, 0.2755, 0.9988], ["Si", 0.7718, 0.9749, 0.997], ["Si", 0.5316, 0.7308, 0.9931], ["Si", 0.7283, 0.52, 0.0049], ["O", 0.4284, 0.129, 0.6379], ["O", 0.7755, 0.0791, 0.7641], ["O", 0.4252, 0.0914, 0.7978], ["Zr", 0.313, 0.0478, 0.6929], ["O", 0.7873, 0.8113, 0.5735], ["Zr", 0.5897, 0.6915, 0.8831], ["O", 0.0946, 0.6584, 0.7241], ["O", 0.6334, 0.2146, 0.6957], ["O", 0.9791, 0.9601, 0.5839], ["O", 0.4508, 0.0595, 0.8931], ["Zr", 0.619, 0.1175, 0.908], ["O", 0.0446, 0.7522, 0.6253], ["O", 0.5502, 0.8014, 0.6449], ["O", 0.3495, 0.6317, 0.668], ["O", 0.8739, 0.8696, 0.9839], ["O", 0.0962, 0.498, 0.6316], ["O", 0.9563, 0.9835, 0.4818], ["Zr", 0.862, 0.3634, 0.9154], ["O", 0.5235, 0.4897, 0.7855], ["Zr", 0.915, 0.8673, 0.5271], ["Zr", 0.4688, 0.5644, 0.7346], ["O", 0.4019, 0.2069, 0.7234], ["Zr", 0.9263, 0.753, 0.726], ["Zr", 0.2567, 0.3769, 0.5435], ["O", 0.5145, 0.9898, 0.6963], ["O", 0.1286, 0.1183, 0.9858], ["O", 0.6951, 0.0431, 0.8504], ["O", 0.8679, 0.5583, 0.5713], ["Y", 0.9694, 0.0679, 0.7372], ["Zr", 0.7038, 0.562, 0.6603], ["O", 0.5394, 0.4626, 0.6822], ["O", 0.4722, 0.8008, 0.8517], ["O", 0.5134, 0.7304, 0.5506], ["O", 0.7962, 0.7669, 0.4868], ["O", 0.6295, 0.6466, 0.7117], ["Zr", 0.1001, 0.6292, 0.906], ["O", 0.1268, 0.126, 0.4525], ["O", 0.7209, 0.2671, 0.8854], ["O", 0.9705, 0.8697, 0.774], ["O", 0.8933, 0.2914, 0.5976], ["O", 0.9704, 0.2352, 0.7822], ["Zr", 0.7711, 0.9143, 0.8056], ["O", 0.2944, 0.3612, 0.6717], ["O", 0.7568, 0.8354, 0.7416], ["O", 0.2201, 0.2814, 0.8859], ["O", 0.5511, 0.2226, 0.9575], ["O", 0.2513, 0.3059, 0.4854], ["Zr", 0.8786, 0.3789, 0.5334], ["Zr", 0.3318, 0.1104, 0.5803], ["O", 0.5781, 0.9349, 0.7775], ["O", 0.2462, 0.9773, 0.5452], ["Zr", 0.8615, 0.5838, 0.8304], ["O", 0.817, 0.2496, 0.4917], ["O", 0.918, 0.0167, 0.8319], ["Zr", 0.5808, 0.1241, 0.7567], ["O", 0.0876, 0.4497, 0.5467], ["O", 0.3792, 0.4914, 0.5797], ["O", 0.2906, 0.7602, 0.4853], ["Zr", 0.0351, 0.6041, 0.5803], ["O", 0.1601, 0.1506, 0.7079], ["O", 0.2276, 0.2658, 0.8016], ["Zr", 0.4792, 0.2974, 0.6677], ["Y", 0.1787, 0.6126, 0.794], ["O", 0.1777, 0.7885, 0.8977], ["Zr", 0.2349, 0.3041, 0.7374], ["O", 0.2567, 0.9923, 0.8492], ["O", 0.7874, 0.4553, 0.963], ["O", 0.634, 0.6229, 0.9839], ["O", 0.0549, 0.7582, 0.5399], ["O", 0.9538, 0.2458, 0.8687], ["O", 0.7427, 0.0295, 0.6333], ["Zr", 0.3389, 0.4256, 0.9006], ["O", 0.8071, 0.4053, 0.8131], ["O", 0.6288, 0.6269, 0.4621], ["O", 0.015, 0.6903, 0.8459], ["Zr", 0.5641, 0.9812, 0.6307], ["Zr", 0.5843, 0.825, 0.7216], ["Y", 0.0799, 0.8869, 0.8404], ["Zr", 0.3398, 0.1615, 0.8501], ["O", 0.4464, 0.7424, 0.7554], ["O", 0.476, 0.9816, 0.5744], ["O", 0.8013, 0.418, 0.6773], ["O", 0.474, 0.9554, 0.483], ["O", 0.2926, 0.7559, 0.5843], ["O", 0.0371, 0.4738, 0.798], ["O", 0.4543, 0.3014, 0.8711], ["Zr", 0.8725, 0.873, 0.631], ["O", 0.2969, 0.9381, 0.7394], ["O", 0.6347, 0.1207, 0.4578], ["O", 0.638, 0.2429, 0.7984], ["O", 0.2291, 0.7946, 0.805], ["O", 0.9658, 0.2752, 0.9567], ["O", 0.6072, 0.3023, 0.6142], ["Zr", 0.7742, 0.2363, 0.6471], ["O", 0.9747, 0.4838, 0.8845], ["O", 0.7418, 0.7536, 0.8389], ["O", 0.9197, 0.1979, 0.6829], ["O", 0.1968, 0.245, 0.5862], ["Y", 0.352, 0.885, 0.9079], ["O", 0.3765, 0.3786, 0.976], ["Zr", 0.3914, 0.8532, 0.5266], ["O", 0.2264, 0.5272, 0.9479], ["Y", 0.9037, 0.4041, 0.7469], ["O", 0.2172, 0.5138, 0.8602], ["O", 0.4769, 0.546, 0.8839], ["O", 0.286, 0.497, 0.745], ["Y", 0.607, 0.4056, 0.8408], ["O", 0.4777, 0.4674, 0.4976], ["O", 0.4187, 0.2567, 0.5522], ["Zr", 0.8185, 0.1863, 0.8256], ["Zr", 0.1504, 0.8773, 0.593], ["O", 0.0113, 0.6851, 0.9584], ["O", 0.7142, 0.0202, 0.9509], ["O", 0.5105, 0.7707, 0.9409], ["Zr", 0.1911, 0.5486, 0.6844], ["O", 0.7026, 0.4375, 0.5329], ["O", 0.9339, 0.4742, 0.481], ["O", 0.2341, 0.9976, 0.6333], ["O", 0.8621, 0.608, 0.7632], ["Y", 0.6961, 0.6519, 0.5393], ["Zr", 0.3823, 0.897, 0.798], ["Zr", 0.4354, 0.6612, 0.6094], ["O", 0.825, 0.7092, 0.664], ["O", 0.0841, 0.3915, 0.7098], ["Y", 0.0715, 0.2933, 0.6429], ["O", 0.1192, 0.6172, 0.4545], ["Zr", 0.0852, 0.3411, 0.8408], ["Zr", 0.542, 0.3988, 0.5601], ["O", 0.607, 0.5625, 0.6023], ["O", 0.3043, 0.9484, 0.9688], ["O", 0.9525, 0.9176, 0.6872], ["O", 0.7213, 0.5487, 0.8753]]}, "definitions": "The barrier for holes is the channel's valence edge less the insulator's, and that for electrons is the insulator's conduction edge less the channel's. By our own rule, the glass's valence edge passes over one filled level for every 20 anions, which in oxides usually puts it 0.2 to 0.7 eV under the highest, and with nitrogen can put it further. Its conduction edge passes over up to as many empty levels that are spread over fewer than ten atoms.", "run_times": ["r²SCAN and HSE06 on the channel's crystal in our DFT code (8 atoms): 26 s on 16 vCPUs (Intel Xeon).", "melt, quench and vibrations of the glass with PET-MAD, 6 runs (87 atoms): 726 to 2,023 s each on 4 vCPUs (AMD EPYC, Intel Xeon).", "r²SCAN relaxation of the glass in our DFT code, 6 runs (87 atoms): 100 to 357 s each on 16 vCPUs (AMD EPYC, Intel Xeon).", "levels of the glass in our DFT code, once with HSE06 and twice with dielectric-dependent PBE0, 6 runs (87 atoms): 132 to 382 s each on 16 vCPUs (AMD EPYC).", "melt and quench of the insulator on the channel with PET-MAD, 10 runs (220 atoms): 819 to 1,612 s each on 16 vCPUs (AMD EPYC, Intel Xeon).", "r²SCAN relaxation of the stack in our DFT code, 10 runs (220 atoms): 90 to 190 s each on 16 vCPUs (AMD EPYC, Intel Xeon)."]}